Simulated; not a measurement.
{"material": "amorphous SiO₂/largely crystalline HfO₂ with an oxide layer of 50% Al and 50% W", "family": "dipole layers between amorphous silica and largely crystalline hafnia", "design": {"dopant": "Al", "codopant": "W", "share": 50}, "added_cations_1e14_per_cm2": {"Al": 3.63, "W": 3.63}, "method": "Learned potentials made this structure. NEP89 quenched the two films, and PET-MAD relaxed them, and then, with every mass set to 25 u, melted the middle of the stack at 5000 K, held it at 3200 K for 4.5 ps, cooled it to 1400 K in 9 ps and then to 100 K, and relaxed it. r²SCAN at 500 eV (PAW, Γ point, dipole correction) then relaxed it for up to 12 steps, towards 0.12 eV/Å. Atoms tagged 0 stayed where the potentials put them, and those tagged 2 moved as one body. The undoped stacks' and crystalline oxides' values were calculated beforehand in the DFT code, with the same PAW files. A threshold shift is the vacuum step of a blank, which is the same stack with a layer of HfO₂, less this stack's.", "check_against_measurements": "This method missed its check: for six elements, differences between mean shifts were 0.32 V off, where 0.25 was allowed and predicting no change gives 0.44. That supports a large change's direction, and not its size. The other quantities are unchecked. Measured with Al alone, in other stacks: +40 mV for each 10¹⁴/cm² (Suarez-Segovia et al., IEEE Electron Device Letters), and +0.12 V for 0.56 nm of its oxide (Zheng et al., IEEE Transactions on Electron Devices, 2022). No measured shift was compared for W.", "limits": "There is no silicon channel, gate metal or fixed charge, and the layer was put at the interface by hand. The potentials have no explicit long-range electrostatics. PET-MAD's energies favour large dipoles more than r²SCAN's do, so it probably exaggerates differences between layers. The slab's free faces can set its gap. The melt's height is fixed by an assumed volume for each oxide, which the added thickness mostly repeats.", "note": "This is one small glass. Its step scatters from glass to glass by 0.6 to 1.2 V, depending on the layer, so only the mean of many is a prediction. A state's shares are as the DFT code divides it among the atoms, and another division would give other shares.", "zero_of_the_shifts": "The blank only adds HfO₂ to HfO₂, which should shift nothing, yet its vacuum step lies 0.26 ± 0.05 V from that of the stack with no layer, for an unknown cause. So the zero of these shifts is unsure by about that much, and those from the blank were mostly more negative than the measured ones.", "threshold_shift_of_all_cells_V": {"mean": 0.095, "standard_error": 0.073, "cells": 124, "mean_from_the_stack_with_no_layer": 0.362}, "r2SCAN": {"vacuum_step_hafnia_less_silica_eV": -0.132, "slab_gap_eV": 2.835, "highest_filled_state_shares": {"Si": 0.0, "O": 0.95, "Hf": 0.05, "Al": 0.0, "W": 0.0}, "lowest_empty_state_shares": {"Si": 0.0, "O": 0.39, "Hf": 0.05, "Al": 0.01, "W": 0.55}, "threshold_shift_V": -0.264, "largest_force_left_eV_per_angstrom": 0.074, "dopants": {"Al": {"effective_coordination_number": 4.41, "oxygen_bond_angstrom": 1.806, "share_of_its_oxygens_on_Si": 0.29, "share_of_its_oxygens_on_Hf": 0.53}, "W": {"effective_coordination_number": 4.09, "oxygen_bond_angstrom": 1.793, "share_of_its_oxygens_on_Si": 0.0, "share_of_its_oxygens_on_Hf": 0.65}}, "Si_O_Si_bridges": 45, "oxygens_on_one_Si": 6, "O_O_bonds": 0}, "structure_from_the_learned_potentials": {"cell_angstrom": [10.5, 10.5, 31.0], "elements": "Si O O Si Si Si Si O O Si Si O Si O O O O O O Si O O Si O O O O Si O Si O Si O O O O O O Si O O O Si O Si O Si Si O Si O Si Si O O Si O O O O O O O Si O Si O O O O O O O O O O Hf O O O O O O Hf Hf O Hf Hf Hf Hf O Hf O O Hf Hf Hf O O O O O O Hf Hf O O O O O O O Hf O O Hf O O O O O Hf O Hf O O O O O O O Hf O Hf O Hf Hf O O O Hf O Hf Hf Al O O W O O Al Al W O O O O O O O O O W O O Al O W O O", "tags": "11100111110010101000110110011010100010101011100001110010100110110111010111121121121111111211121121112122112111212211122121112212122112112111221111111111111111111111111111", "positions_angstrom": [[0.295, 1.062, 12.573], [4.317, 4.431, 10.992], [3.537, 8.054, 11.665], [3.596, 3.694, 6.835], [5.059, 10.08, 8.655], [8.699, 4.644, 11.929], [2.792, 6.315, 14.425], [10.095, 10.127, 12.462], [9.885, 1.878, 13.635], [2.072, 7.383, 11.748], [6.963, 6.134, 8.422], [6.933, 4.547, 8.713], [10.066, 9.225, 11.107], [4.485, 0.013, 5.445], [3.151, 0.638, 18.076], [4.47, 0.942, 7.959], [0.505, 1.932, 11.177], [0.477, 1.61, 8.102], [4.698, 9.013, 7.507], [1.615, 8.083, 7.294], [1.944, 1.022, 12.788], [10.276, 5.896, 9.526], [4.222, 6.594, 6.788], [10.308, 4.676, 11.678], [8.084, 3.658, 10.828], [10.227, 4.294, 7.444], [6.672, 10.283, 8.822], [4.81, 9.044, 11.618], [4.623, 2.786, 12.992], [5.058, 1.201, 6.442], [9.846, 8.074, 14.868], [3.952, 9.093, 6.043], [9.999, 10.287, 9.895], [4.401, 7.62, 5.507], [2.312, 8.982, 6.085], [0.42, 6.954, 7.222], [1.88, 7.109, 13.331], [8.428, 6.353, 7.72], [4.295, 3.219, 9.887], [5.656, 6.439, 7.53], [0.913, 8.334, 11.132], [4.059, 3.789, 8.383], [2.092, 2.159, 11.565], [3.238, 2.051, 10.419], [7.188, 3.233, 9.588], [4.502, 2.638, 5.991], [7.608, 0.792, 7.923], [0.862, 3.185, 7.919], [8.03, 2.126, 8.794], [7.437, 7.416, 11.189], [6.672, 0.047, 16.746], [0.802, 4.99, 10.408], [9.959, 5.845, 7.96], [2.048, 3.235, 6.819], [8.716, 8.376, 11.111], [10.395, 0.1, 8.356], [6.892, 7.051, 9.722], [1.39, 3.783, 9.346], [3.802, 5.15, 6.187], [4.606, 9.756, 10.162], [4.891, 10.13, 12.856], [8.996, 0.065, 7.494], [9.585, 2.486, 20.352], [3.808, 4.081, 12.523], [0.916, 9.347, 8.095], [8.301, 2.346, 13.703], [5.771, 2.548, 9.969], [6.166, 8.167, 11.849], [6.688, 1.162, 6.606], [1.984, 5.99, 10.898], [2.917, 7.122, 7.703], [7.942, 6.076, 11.952], [3.716, 7.594, 22.087], [4.358, 2.969, 21.112], [0.957, 7.93, 21.423], [6.843, 0.303, 25.555], [3.79, 9.974, 19.657], [8.145, 0.015, 18.971], [8.773, 6.079, 23.915], [3.762, 0.19, 21.448], [8.182, 8.433, 17.102], [10.037, 4.039, 23.174], [6.92, 1.975, 20.895], [10.083, 0.21, 19.584], [7.654, 3.322, 19.567], [9.082, 4.867, 19.609], [2.462, 7.128, 20.458], [5.657, 6.922, 20.805], [0.214, 2.375, 22.157], [5.371, 5.879, 24.425], [8.942, 7.036, 21.398], [5.667, 2.39, 22.575], [7.766, 5.821, 17.66], [3.684, 9.47, 24.383], [6.389, 2.124, 16.579], [10.426, 6.078, 22.548], [7.71, 7.657, 23.209], [10.093, 8.669, 18.938], [5.714, 10.174, 19.306], [1.975, 9.05, 19.309], [6.756, 4.88, 25.399], [4.162, 2.598, 16.535], [0.476, 7.58, 23.679], [5.603, 9.922, 24.365], [0.42, 3.974, 19.306], [6.522, 8.555, 21.715], [7.517, 2.746, 23.466], [6.257, 6.182, 22.618], [0.945, 5.845, 19.841], [3.757, 5.475, 20.632], [2.095, 2.542, 23.3], [1.471, 3.504, 20.974], [2.848, 0.614, 23.128], [6.169, 7.95, 24.535], [7.364, 9.388, 14.409], [4.602, 4.248, 19.172], [8.264, 2.591, 17.743], [6.489, 0.335, 22.748], [4.729, 4.166, 23.402], [6.427, 4.064, 15.785], [3.617, 6.611, 24.927], [3.026, 4.108, 22.252], [7.183, 1.529, 12.924], [8.869, 6.91, 19.223], [8.652, 9.336, 23.826], [9.996, 0.871, 23.27], [5.282, 8.547, 17.072], [9.008, 2.466, 25.504], [7.073, 7.787, 19.347], [1.944, 5.705, 22.893], [4.564, 1.357, 23.952], [9.889, 2.14, 16.571], [1.469, 2.041, 15.914], [8.285, 0.995, 24.386], [4.767, 5.597, 17.781], [10.368, 9.371, 22.564], [8.41, 4.122, 24.6], [0.432, 1.576, 18.262], [8.993, 9.969, 21.186], [6.349, 4.938, 20.063], [2.567, 7.738, 23.683], [1.562, 9.669, 23.431], [7.087, 10.376, 20.812], [5.587, 9.532, 15.275], [0.231, 5.461, 16.195], [5.35, 0.985, 14.988], [9.183, 5.332, 15.339], [7.479, 5.512, 15.945], [2.617, 7.059, 17.893], [1.753, 5.565, 15.41], [5.467, 1.314, 13.234], [6.817, 9.297, 18.107], [2.636, 2.152, 17.261], [4.264, 7.995, 19.705], [3.774, 7.292, 15.315], [10.422, 6.744, 17.413], [0.129, 4.008, 17.206], [9.694, 0.156, 16.037], [2.254, 3.606, 12.274], [5.894, 2.831, 18.459], [8.125, 2.206, 15.324], [3.777, 5.297, 13.58], [1.14, 8.139, 17.842], [2.545, 3.518, 18.498], [0.853, 0.529, 21.18], [4.241, 7.077, 17.032], [1.38, 9.186, 16.53], [8.766, 9.184, 15.574], [6.7, 6.884, 15.215], [8.318, 3.922, 13.325]]}, "structure_after_r2SCAN": {"cell_angstrom": [10.5, 10.5, 31.0], "elements": "Si O O Si Si Si Si O O Si Si O Si O O O O O O Si O O Si O O O O Si O Si O Si O O O O O O Si O O O Si O Si O Si Si O Si O Si Si O O Si O O O O O O O Si O Si O O O O O O O O O O Hf O O O O O O Hf Hf O Hf Hf Hf Hf O Hf O O Hf Hf Hf O O O O O O Hf Hf O O O O O O O Hf O O Hf O O O O O Hf O Hf O O O O O O O Hf O Hf O Hf Hf O O O Hf O Hf Hf Al O O W O O Al Al W O O O O O O O O O W O O Al O W O O", "tags": "11100111110010101000110110011010100010101011100001110010100110110111010111121121121111111211121121112122112111212211122121112212122112112111221111111111111111111111111111", "positions_angstrom": [[0.332, 1.001, 12.568], [4.323, 4.402, 11.002], [3.583, 7.997, 11.638], [3.596, 3.694, 6.835], [5.059, 10.08, 8.655], [8.717, 4.616, 11.937], [2.791, 6.278, 14.405], [10.117, 10.074, 12.455], [9.93, 1.818, 13.635], [2.103, 7.361, 11.727], [6.963, 6.134, 8.422], [6.933, 4.547, 8.713], [10.095, 9.19, 11.089], [4.485, 0.013, 5.445], [3.202, 0.51, 17.997], [4.47, 0.942, 7.959], [0.524, 1.894, 11.183], [0.477, 1.61, 8.102], [4.698, 9.013, 7.507], [1.615, 8.083, 7.294], [1.979, 0.954, 12.762], [10.272, 5.89, 9.527], [4.222, 6.594, 6.788], [10.324, 4.657, 11.674], [8.094, 3.654, 10.821], [10.227, 4.294, 7.444], [6.672, 10.283, 8.822], [4.836, 9.01, 11.605], [4.663, 2.742, 12.995], [5.058, 1.201, 6.442], [9.892, 7.979, 14.821], [3.952, 9.093, 6.043], [10.001, 10.269, 9.893], [4.401, 7.62, 5.507], [2.312, 8.982, 6.085], [0.42, 6.954, 7.222], [1.905, 7.1, 13.308], [8.428, 6.353, 7.72], [4.3, 3.209, 9.883], [5.656, 6.439, 7.53], [0.965, 8.331, 11.095], [4.059, 3.789, 8.383], [2.114, 2.117, 11.562], [3.243, 2.035, 10.397], [7.19, 3.234, 9.586], [4.502, 2.638, 5.991], [7.608, 0.792, 7.923], [0.862, 3.185, 7.919], [8.03, 2.126, 8.794], [7.465, 7.381, 11.198], [6.724, -0.049, 16.734], [0.803, 4.984, 10.401], [9.959, 5.845, 7.96], [2.048, 3.235, 6.819], [8.764, 8.313, 11.097], [10.395, 0.1, 8.356], [6.903, 7.025, 9.736], [1.39, 3.783, 9.346], [3.802, 5.15, 6.187], [4.611, 9.735, 10.157], [4.911, 10.096, 12.833], [8.996, 0.065, 7.494], [9.641, 2.374, 20.321], [3.833, 4.03, 12.534], [0.916, 9.347, 8.095], [8.34, 2.281, 13.689], [5.777, 2.541, 9.962], [6.202, 8.152, 11.847], [6.688, 1.162, 6.606], [1.996, 5.966, 10.885], [2.917, 7.122, 7.703], [7.948, 6.044, 11.981], [3.816, 7.431, 22.077], [4.398, 2.836, 21.087], [1.064, 7.825, 21.42], [6.9, 0.183, 25.525], [3.845, 9.871, 19.607], [8.204, -0.093, 18.944], [8.83, 5.96, 23.885], [3.813, 0.033, 21.417], [8.231, 8.331, 17.067], [10.094, 3.919, 23.144], [6.983, 1.863, 20.869], [10.138, 0.129, 19.56], [7.715, 3.21, 19.54], [9.147, 4.761, 19.58], [2.524, 7.012, 20.433], [5.689, 6.815, 20.81], [0.278, 2.261, 22.132], [5.428, 5.76, 24.394], [9.03, 6.945, 21.377], [5.724, 2.273, 22.545], [7.764, 5.722, 17.678], [3.74, 9.351, 24.353], [6.451, 2.029, 16.57], [10.482, 5.949, 22.545], [7.767, 7.538, 23.179], [10.138, 8.556, 18.947], [5.77, 10.071, 19.287], [2.016, 8.951, 19.282], [6.812, 4.761, 25.368], [4.204, 2.508, 16.501], [0.532, 7.46, 23.649], [5.66, 9.802, 24.334], [0.477, 3.871, 19.273], [6.586, 8.436, 21.698], [7.574, 2.626, 23.435], [6.329, 6.055, 22.586], [1.024, 5.752, 19.767], [3.81, 5.348, 20.602], [2.152, 2.423, 23.27], [1.511, 3.425, 20.951], [2.904, 0.494, 23.097], [6.226, 7.83, 24.505], [7.409, 9.302, 14.395], [4.66, 4.148, 19.138], [8.324, 2.487, 17.719], [6.546, 0.215, 22.717], [4.786, 4.046, 23.371], [6.455, 3.968, 15.771], [3.674, 6.491, 24.897], [3.086, 3.99, 22.224], [7.224, 1.473, 12.9], [8.917, 6.813, 19.21], [8.709, 9.217, 23.796], [10.053, 0.751, 23.24], [5.318, 8.461, 17.066], [9.065, 2.347, 25.474], [7.141, 7.713, 19.336], [2.001, 5.586, 22.862], [4.62, 1.237, 23.921], [9.952, 2.058, 16.526], [1.516, 1.958, 15.865], [8.342, 0.875, 24.355], [4.806, 5.497, 17.743], [10.424, 9.25, 22.547], [8.466, 4.002, 24.57], [0.487, 1.497, 18.214], [9.066, 9.901, 21.166], [6.391, 4.83, 20.038], [2.624, 7.618, 23.652], [1.619, 9.55, 23.401], [7.15, 10.258, 20.79], [5.641, 9.452, 15.274], [0.221, 5.391, 16.159], [5.414, 0.912, 14.972], [9.157, 5.288, 15.332], [7.46, 5.445, 15.962], [2.666, 6.972, 17.863], [1.728, 5.529, 15.357], [5.508, 1.263, 13.227], [6.877, 9.203, 18.093], [2.681, 2.044, 17.22], [4.308, 7.899, 19.69], [3.778, 7.232, 15.305], [10.432, 6.648, 17.402], [0.167, 3.934, 17.159], [9.728, 0.075, 16.004], [2.279, 3.549, 12.292], [5.949, 2.73, 18.444], [8.159, 2.123, 15.302], [3.783, 5.258, 13.572], [1.173, 8.021, 17.839], [2.599, 3.389, 18.478], [0.929, 0.449, 21.137], [4.286, 6.988, 17.005], [1.376, 9.076, 16.526], [8.823, 9.089, 15.544], [6.644, 6.806, 15.237], [8.364, 3.859, 13.319]]}, "run_times": ["melt and quench of 2 cells with the learned potential PET-MAD, 64 runs (170 atoms): 2,884 to 5,459 s each on 4 vCPUs (AMD EPYC).", "r²SCAN relaxation, 127 runs (170 atoms): 126 to 1,342 s each on 16 vCPUs (AMD EPYC, Intel Xeon).", "HSE06 single point, 4 runs (170 atoms): 478 to 1,537 s each on 16 vCPUs (AMD EPYC, Intel Xeon)."]}